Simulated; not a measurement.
{"material": "monolayer SnS₂ on Pt(110)", "family": "contacts to monolayer semiconductors", "design": {"channel": "SnS2", "contact": "Pt", "face": "(110)"}, "system": "monolayer SnS₂ on Pt(110)", "channel": "SnS₂", "contact": "Pt", "contact_structure": "fcc", "contact_face": "(110)", "method": "One unstrained sheet on a slab of the contact, relaxed in r²SCAN+rVV10 by our DFT code, with 0.1 eV of Gaussian smearing, from a structure that the learned potential PET-MAD had chosen and relaxed. The Fermi level and the electrostatic potential are from r²SCAN+rVV10 single points in our DFT code. The work of separation is from r²SCAN+rVV10 single points on the whole and its two parts, in our DFT code. The free sheet's HSE06 band edges, from our DFT code, with corrections for spin–orbit coupling and the k-mesh from r²SCAN+rVV10 in VASP 6.6.1 (our patched build), are placed by the electrostatic potential at the sheet's innermost atoms. The values are the cells' weighted mean. The sheet can shift the work function even of this contact's underside, so that is taken from a single point on each bare slab, with the contact's atoms left in place, in r²SCAN+rVV10 in our DFT code. The change in the vacuum level is counted from that bare underside too, so it includes any change that the sheet makes by moving the contact's top atoms.", "check_against_measurements": {"summary": "Against published spectra of 18 monolayers on clean conductors (such as those of Bruix et al.), hole barriers were 0.20 eV off (root mean square, and 0.64 at worst), and the change from one channel to another 0.13 eV off, while three monolayer transistors' electron barriers (Xing et al. and Liu et al.) were 0.16 to 0.63 eV under the calculated ones. The change from one contact to another is much less sure: in those spectra it was 0.23 eV off, no better than predicting no change (0.20), and in devices, mostly of thicker flakes that were calculated as one sheet, it was 0.34 eV off against 0.42, a gain that rests on one laboratory's series, with only 5 of 14 large calculated changes measured at half their size or more. One more measured contact gave no result, as its relaxation didn't settle. A later comparison, with one spectrum each of MoSSe, WSSe, PtTe₂, phosphorene, arsenene and PbI₂ (such as that of Sakano et al.), was worse: their hole barriers were 0.38 eV off (0.73 for phosphorene), and a change of channel 0.41 eV, against 0.73 for predicting none. Beyond those, only the dichalcogenides of Mo and W, PtSe₂, InSe and GaSe were compared. The other properties, the metallic compounds and most of the other contacts weren't.", "properties": {"electron barrier": {"bar": "missed, with an error of 0.23 eV in a change of contact in spectra, against 0.20 for predicting no change, though it met the bar in devices and, over all the spectra, for a change of channel", "least_change_taken_as_resolved": "0.45 eV"}, "hole barrier": {"bar": "missed, with an error of 0.23 eV in a change of contact in spectra, against 0.20 for predicting no change, though it met the bar in devices and, over all the spectra, for a change of channel", "least_change_taken_as_resolved": "0.45 eV"}}, "failed": {"a barrier's change between two contacts, against spectra": "an error in a change of 0.23 eV, against a bar of 0.40 and 0.20 for predicting no change, though it beat that against devices"}}, "limits": "This is an ideal, clean and static contact to an undoped sheet, unlike a metal that is evaporated straight onto one. The free sheet's edges are moved rigidly, which leaves out the contact's screening of the gap and the mixing of their states. Barriers read from transistors can be far lower. Only pure Fe, Co and Ni have spin, and no charge density wave is looked for, though a contact's free top layer can relax into one. A thin slab's work function and the change in its vacuum level swing with its thickness, and the sheet can settle differently on each slab. Here the two slabs' changes are 0.18 eV apart (3.3% of the work function).", "caution": "Some of these results are doubtful; see the notes after them.", "definitions": "The electron barrier is the sheet's conduction edge less the Fermi level, and the hole barrier the Fermi level less its valence edge. The spacing is between the two facing planes of atoms. The work of separation parts the two without letting either relax.", "free_sheet": {"structure": "1T", "lattice_A": [3.655, 3.655], "ionisation_energy_eV": 7.399, "electron_affinity_eV": 4.935}, "values": {"electron_barrier_eV": 0.293, "hole_barrier_eV": 2.17, "work_function_of_slab_underside_eV": 5.426, "vacuum_level_change_on_adding_sheet_eV": -0.244, "rigid_work_of_separation_J_per_m2": 2.205, "spacing_between_outer_planes_A": 1.9}, "cells": [{"contact_thickness": "6 planes", "contact_strains": [0.0079, -0.0213], "area_A2": 150.42, "weight": 0.5, "values": {"electron_barrier_eV": 0.281, "hole_barrier_eV": 2.182, "work_function_of_slab_underside_eV": 5.502, "vacuum_level_change_on_adding_sheet_eV": -0.334, "rigid_work_of_separation_J_per_m2": 2.27, "spacing_between_outer_planes_A": 1.889}, "largest_force_eV_per_A": 0.031, "structure_from_learned_potential": {"cell_A": [[-1.828, 9.496, 0.0], [-14.621, -6.331, 0.0], [0.0, 0.0, 26.097]], "symbols": ["Sn", "S", "S", "Sn", "S", "S", "Sn", "S", "S", "Sn", "S", "S", "Sn", "S", "S", "Sn", "S", "S", "Sn", "S", "S", "Sn", "S", "S", "Sn", "S", "S", "Sn", "S", "S", "Sn", "S", "S", "Sn", "S", "S", "Sn", "S", "S", "Pt", "Pt", "Pt", "Pt", "Pt", "Pt", "Pt", "Pt", "Pt", "Pt", "Pt", "Pt", "Pt", "Pt", "Pt", "Pt", "Pt", "Pt", "Pt", "Pt", "Pt", "Pt", "Pt", "Pt", "Pt", "Pt", "Pt", "Pt", "Pt", "Pt", "Pt", "Pt", "Pt", "Pt", "Pt", "Pt", "Pt", "Pt", "Pt", "Pt", "Pt", "Pt", "Pt", "Pt", "Pt", "Pt", "Pt", "Pt", "Pt", "Pt", "Pt", "Pt", "Pt", "Pt", "Pt", "Pt", "Pt", "Pt", "Pt", "Pt", "Pt", "Pt", "Pt", "Pt", "Pt", "Pt", "Pt", "Pt", "Pt", "Pt", "Pt", "Pt", "Pt", "Pt", "Pt", "Pt", "Pt", "Pt", "Pt", "Pt", "Pt", "Pt", "Pt", "Pt"], "positions_A": [[-19.815, 0.889, 17.585], [-19.887, 3.023, 19.026], [-17.72, 1.737, 15.604], [-21.654, 4.07, 17.505], [-21.677, 6.175, 18.974], [-20.003, 5.159, 15.755], [-16.151, 0.877, 17.518], [-16.123, 2.966, 18.974], [-14.207, 1.887, 16.084], [-18.027, 4.032, 17.53], [-18.056, 6.148, 19.02], [-15.948, 5.112, 15.664], [-19.853, 7.229, 17.524], [-19.771, 9.349, 18.998], [-17.863, 8.172, 16.044], [-14.368, 4.059, 17.506], [-14.342, 6.097, 19.079], [-12.452, 5.13, 16.091], [-16.153, 7.194, 17.675], [-16.192, 9.33, 19.065], [-14.339, 8.219, 16.01], [-10.67, 4.097, 17.664], [-10.681, 6.249, 19.035], [-8.993, 5.093, 15.978], [-12.571, 7.237, 17.607], [-12.498, 9.318, 19.097], [-10.77, 8.328, 16.025], [-14.308, 10.386, 17.692], [-14.361, 12.546, 19.053], [-12.603, 11.395, 16.015], [-7.025, 4.063, 17.472], [-7.07, 6.169, 18.979], [-5.158, 5.211, 15.785], [-8.853, 7.256, 17.514], [-8.879, 9.376, 18.954], [-7.082, 8.238, 15.817], [-10.734, 10.418, 17.535], [-10.677, 12.506, 19.022], [-9.0, 11.505, 15.894], [-0.069, 0.083, 14.19], [-0.938, 4.824, 13.874], [-2.492, 1.192, 13.908], [-3.39, 6.149, 14.245], [-4.897, 2.299, 13.912], [-6.503, -1.352, 13.898], [-5.968, 6.896, 14.148], [-7.4, 3.236, 13.936], [-9.004, -0.341, 13.907], [-10.564, -3.904, 13.896], [-9.822, 4.525, 13.927], [-11.428, 0.925, 13.994], [-13.098, -2.791, 14.187], [-13.983, 2.024, 13.869], [-12.648, -5.097, 12.619], [-13.486, -0.355, 12.62], [-0.45, 2.402, 12.582], [-1.417, 7.175, 12.6], [-2.942, 3.599, 12.587], [-4.476, -0.165, 12.579], [-3.854, 8.293, 12.578], [-5.379, 4.705, 12.621], [-6.956, 0.985, 12.552], [-8.538, -2.629, 12.567], [-7.853, 5.719, 12.567], [-9.453, 2.112, 12.584], [-11.091, -1.521, 12.646], [-11.922, 3.269, 12.593], [-10.574, -3.844, 11.199], [-11.488, 0.904, 11.199], [-13.054, -2.713, 11.199], [-13.968, 2.035, 11.199], [-15.535, -1.583, 11.199], [-2.48, 1.13, 11.199], [0.0, 0.0, 11.199], [-3.394, 5.879, 11.199], [-4.961, 2.261, 11.199], [-6.527, -1.357, 11.199], [-5.874, 7.009, 11.199], [-7.441, 3.392, 11.199], [-9.008, -0.226, 11.199], [-9.921, 4.522, 11.199], [-8.551, -2.6, 9.723], [-9.464, 2.148, 9.723], [-11.031, -1.47, 9.723], [-11.945, 3.279, 9.723], [-13.511, -0.339, 9.723], [-15.078, -3.957, 9.723], [-12.597, -5.087, 9.723], [-15.992, 0.791, 9.723], [-2.937, 3.505, 9.723], [-4.504, -0.113, 9.723], [-3.851, 8.253, 9.723], [-5.418, 4.635, 9.723], [-6.984, 1.018, 9.723], [-7.898, 5.766, 9.723], [-6.527, -1.357, 8.223], [-7.441, 3.392, 8.223], [-9.008, -0.226, 8.223], [-9.921, 4.522, 8.223], [-11.488, 0.904, 8.223], [-13.054, -2.713, 8.223], [-10.574, -3.844, 8.223], [-13.968, 2.035, 8.223], [-0.914, 4.748, 8.223], [-2.48, 1.13, 8.223], [0.0, 0.0, 8.223], [-3.394, 5.879, 8.223], [-4.961, 2.261, 8.223], [-5.874, 7.009, 8.223], [-4.504, -0.113, 7.0], [-5.418, 4.635, 7.0], [-6.984, 1.018, 7.0], [-7.898, 5.766, 7.0], [-9.464, 2.148, 7.0], [-11.031, -1.47, 7.0], [-8.551, -2.6, 7.0], [-11.945, 3.279, 7.0], [-13.511, -0.339, 7.0], [-15.078, -3.957, 7.0], [-12.597, -5.087, 7.0], [-15.992, 0.791, 7.0], [-2.937, 3.505, 7.0], [-3.851, 8.253, 7.0]]}, "structure_after_dft": {"cell_A": [[-1.828, 9.496, 0.0], [-14.621, -6.331, 0.0], [0.0, 0.0, 26.097]], "symbols": ["Sn", "S", "S", "Sn", "S", "S", "Sn", "S", "S", "Sn", "S", "S", "Sn", "S", "S", "Sn", "S", "S", "Sn", "S", "S", "Sn", "S", "S", "Sn", "S", "S", "Sn", "S", "S", "Sn", "S", "S", "Sn", "S", "S", "Sn", "S", "S", "Pt", "Pt", "Pt", "Pt", "Pt", "Pt", "Pt", "Pt", "Pt", "Pt", "Pt", "Pt", "Pt", "Pt", "Pt", "Pt", "Pt", "Pt", "Pt", "Pt", "Pt", "Pt", "Pt", "Pt", "Pt", "Pt", "Pt", "Pt", "Pt", "Pt", "Pt", "Pt", "Pt", "Pt", "Pt", "Pt", "Pt", "Pt", "Pt", "Pt", "Pt", "Pt", "Pt", "Pt", "Pt", "Pt", "Pt", "Pt", "Pt", "Pt", "Pt", "Pt", "Pt", "Pt", "Pt", "Pt", "Pt", "Pt", "Pt", "Pt", "Pt", "Pt", "Pt", "Pt", "Pt", "Pt", "Pt", "Pt", "Pt", "Pt", "Pt", "Pt", "Pt", "Pt", "Pt", "Pt", "Pt", "Pt", "Pt", "Pt", "Pt", "Pt", "Pt", "Pt"], "positions_A": [[-19.825, 0.904, 17.619], [-19.888, 3.079, 19.007], [-17.704, 1.76, 15.542], [-21.65, 4.061, 17.433], [-21.666, 6.165, 18.921], [-19.962, 5.142, 15.703], [-16.144, 0.902, 17.449], [-16.102, 2.989, 18.915], [-14.206, 1.915, 16.03], [-18.018, 4.046, 17.509], [-18.037, 6.164, 18.973], [-15.957, 5.113, 15.616], [-19.838, 7.242, 17.499], [-19.755, 9.374, 18.97], [-17.913, 8.207, 15.978], [-14.359, 4.089, 17.421], [-14.318, 6.121, 18.995], [-12.439, 5.163, 16.036], [-16.15, 7.215, 17.587], [-16.19, 9.339, 18.989], [-14.347, 8.223, 15.94], [-10.665, 4.098, 17.601], [-10.686, 6.242, 18.977], [-8.976, 5.08, 15.922], [-12.556, 7.266, 17.529], [-12.474, 9.332, 19.032], [-10.725, 8.349, 15.971], [-14.302, 10.396, 17.626], [-14.363, 12.554, 18.978], [-12.608, 11.392, 15.95], [-7.012, 4.074, 17.44], [-7.067, 6.172, 18.987], [-5.112, 5.265, 15.794], [-8.844, 7.25, 17.49], [-8.872, 9.392, 18.907], [-7.038, 8.196, 15.795], [-10.716, 10.434, 17.47], [-10.666, 12.51, 18.971], [-8.944, 11.522, 15.841], [-0.027, 0.053, 14.125], [-0.905, 4.801, 13.85], [-2.483, 1.16, 13.856], [-3.349, 6.117, 14.246], [-4.878, 2.308, 13.886], [-6.476, -1.352, 13.896], [-5.941, 6.846, 14.122], [-7.378, 3.24, 13.912], [-8.984, -0.329, 13.882], [-10.533, -3.897, 13.868], [-9.82, 4.495, 13.913], [-11.432, 0.887, 13.982], [-13.061, -2.809, 14.15], [-13.963, 2.017, 13.838], [-12.631, -5.098, 12.604], [-13.482, -0.358, 12.598], [-0.451, 2.398, 12.565], [-1.414, 7.159, 12.578], [-2.938, 3.614, 12.578], [-4.487, -0.163, 12.562], [-3.87, 8.259, 12.577], [-5.388, 4.69, 12.596], [-6.953, 0.981, 12.553], [-8.514, -2.633, 12.557], [-7.862, 5.727, 12.563], [-9.448, 2.102, 12.58], [-11.067, -1.528, 12.633], [-11.904, 3.259, 12.576], [-10.574, -3.844, 11.171], [-11.488, 0.904, 11.171], [-13.054, -2.713, 11.171], [-13.968, 2.035, 11.171], [-15.535, -1.583, 11.171], [-2.48, 1.13, 11.171], [0.0, 0.0, 11.171], [-3.394, 5.879, 11.171], [-4.961, 2.261, 11.171], [-6.527, -1.357, 11.171], [-5.874, 7.009, 11.171], [-7.441, 3.392, 11.171], [-9.008, -0.226, 11.171], [-9.921, 4.522, 11.171], [-8.551, -2.6, 9.77], [-9.464, 2.148, 9.77], [-11.031, -1.47, 9.77], [-11.945, 3.279, 9.77], [-13.511, -0.339, 9.77], [-15.078, -3.957, 9.77], [-12.597, -5.087, 9.77], [-15.992, 0.791, 9.77], [-2.937, 3.505, 9.77], [-4.504, -0.113, 9.77], [-3.851, 8.253, 9.77], [-5.418, 4.635, 9.77], [-6.984, 1.018, 9.77], [-7.898, 5.766, 9.77], [-6.527, -1.357, 8.268], [-7.441, 3.392, 8.268], [-9.008, -0.226, 8.268], [-9.921, 4.522, 8.268], [-11.488, 0.904, 8.268], [-13.054, -2.713, 8.268], [-10.574, -3.844, 8.268], [-13.968, 2.035, 8.268], [-0.914, 4.748, 8.268], [-2.48, 1.13, 8.268], [0.0, 0.0, 8.268], [-3.394, 5.879, 8.268], [-4.961, 2.261, 8.268], [-5.874, 7.009, 8.268], [-4.504, -0.113, 7.073], [-5.418, 4.635, 7.073], [-6.984, 1.018, 7.073], [-7.898, 5.766, 7.073], [-9.464, 2.148, 7.073], [-11.031, -1.47, 7.073], [-8.551, -2.6, 7.073], [-11.945, 3.279, 7.073], [-13.511, -0.339, 7.073], [-15.078, -3.957, 7.073], [-12.597, -5.087, 7.073], [-15.992, 0.791, 7.073], [-2.937, 3.505, 7.073], [-3.851, 8.253, 7.073]]}}, {"contact_thickness": "7 planes", "contact_strains": [0.0079, -0.0213], "area_A2": 150.42, "weight": 0.5, "values": {"electron_barrier_eV": 0.305, "hole_barrier_eV": 2.158, "work_function_of_slab_underside_eV": 5.35, "vacuum_level_change_on_adding_sheet_eV": -0.153, "rigid_work_of_separation_J_per_m2": 2.141, "spacing_between_outer_planes_A": 1.91}, "largest_force_eV_per_A": 0.03, "structure_from_learned_potential": {"cell_A": [[-1.828, 9.496, 0.0], [-14.621, -6.331, 0.0], [0.0, 0.0, 27.515]], "symbols": ["Sn", "S", "S", "Sn", "S", "S", "Sn", "S", "S", "Sn", "S", "S", "Sn", "S", "S", "Sn", "S", "S", "Sn", "S", "S", "Sn", "S", "S", "Sn", "S", "S", "Sn", "S", "S", "Sn", "S", "S", "Sn", "S", "S", "Sn", "S", "S", "Pt", "Pt", "Pt", "Pt", "Pt", "Pt", "Pt", "Pt", "Pt", "Pt", "Pt", "Pt", "Pt", "Pt", "Pt", "Pt", "Pt", "Pt", "Pt", "Pt", "Pt", "Pt", "Pt", "Pt", "Pt", "Pt", "Pt", "Pt", "Pt", "Pt", "Pt", "Pt", "Pt", "Pt", "Pt", "Pt", "Pt", "Pt", "Pt", "Pt", "Pt", "Pt", "Pt", "Pt", "Pt", "Pt", "Pt", "Pt", "Pt", "Pt", "Pt", "Pt", "Pt", "Pt", "Pt", "Pt", "Pt", "Pt", "Pt", "Pt", "Pt", "Pt", "Pt", "Pt", "Pt", "Pt", "Pt", "Pt", "Pt", "Pt", "Pt", "Pt", "Pt", "Pt", "Pt", "Pt", "Pt", "Pt", "Pt", "Pt", "Pt", "Pt", "Pt", "Pt", "Pt", "Pt", "Pt", "Pt", "Pt", "Pt", "Pt", "Pt", "Pt", "Pt", "Pt", "Pt", "Pt", "Pt"], "positions_A": [[-19.818, 0.891, 18.997], [-19.887, 3.025, 20.427], [-17.722, 1.737, 17.034], [-21.656, 4.076, 18.908], [-21.676, 6.175, 20.388], [-20.001, 5.168, 17.17], [-16.148, 0.88, 18.943], [-16.125, 2.973, 20.391], [-14.208, 1.891, 17.506], [-18.024, 4.036, 18.933], [-18.056, 6.148, 20.433], [-15.949, 5.114, 17.089], [-19.852, 7.23, 18.94], [-19.776, 9.351, 20.414], [-17.867, 8.179, 17.463], [-14.365, 4.063, 18.926], [-14.343, 6.104, 20.495], [-12.452, 5.134, 17.513], [-16.154, 7.199, 19.091], [-16.192, 9.333, 20.488], [-14.338, 8.23, 17.431], [-10.671, 4.1, 19.084], [-10.683, 6.252, 20.457], [-8.993, 5.1, 17.398], [-12.569, 7.242, 19.025], [-12.497, 9.324, 20.515], [-10.771, 8.332, 17.443], [-14.309, 10.392, 19.113], [-14.362, 12.55, 20.477], [-12.602, 11.403, 17.437], [-7.03, 4.067, 18.894], [-7.068, 6.175, 20.396], [-5.157, 5.217, 17.213], [-8.857, 7.26, 18.934], [-8.875, 9.383, 20.369], [-7.081, 8.244, 17.237], [-10.733, 10.422, 18.952], [-10.677, 12.509, 20.444], [-9.002, 11.512, 17.311], [-0.069, 0.081, 15.604], [-0.924, 4.827, 15.287], [-2.49, 1.198, 15.313], [-3.389, 6.136, 15.673], [-4.905, 2.295, 15.316], [-6.513, -1.367, 15.308], [-5.956, 6.928, 15.553], [-7.396, 3.26, 15.346], [-9.002, -0.332, 15.314], [-10.565, -3.905, 15.307], [-9.835, 4.512, 15.341], [-11.439, 0.908, 15.413], [-13.094, -2.79, 15.605], [-13.982, 2.024, 15.28], [-12.653, -5.098, 14.065], [-13.481, -0.355, 14.063], [-0.448, 2.409, 14.026], [-1.426, 7.18, 14.05], [-2.942, 3.616, 14.041], [-4.476, -0.168, 14.026], [-3.856, 8.296, 14.027], [-5.371, 4.714, 14.069], [-6.953, 0.984, 14.001], [-8.538, -2.634, 14.012], [-7.85, 5.711, 14.019], [-9.452, 2.105, 14.035], [-11.095, -1.527, 14.093], [-11.918, 3.263, 14.041], [-10.574, -3.844, 12.599], [-11.488, 0.904, 12.599], [-13.054, -2.713, 12.599], [-13.968, 2.035, 12.599], [-15.535, -1.583, 12.599], [-2.48, 1.13, 12.599], [0.0, 0.0, 12.599], [-3.394, 5.879, 12.599], [-4.961, 2.261, 12.599], [-6.527, -1.357, 12.599], [-5.874, 7.009, 12.599], [-7.441, 3.392, 12.599], [-9.008, -0.226, 12.599], [-9.921, 4.522, 12.599], [-8.551, -2.6, 11.16], [-9.464, 2.148, 11.16], [-11.031, -1.47, 11.16], [-11.945, 3.279, 11.16], [-13.511, -0.339, 11.16], [-15.078, -3.957, 11.16], [-12.597, -5.087, 11.16], [-15.992, 0.791, 11.16], [-2.937, 3.505, 11.16], [-4.504, -0.113, 11.16], [-3.851, 8.253, 11.16], [-5.418, 4.635, 11.16], [-6.984, 1.018, 11.16], [-7.898, 5.766, 11.16], [-6.527, -1.357, 9.736], [-7.441, 3.392, 9.736], [-9.008, -0.226, 9.736], [-9.921, 4.522, 9.736], [-11.488, 0.904, 9.736], [-13.054, -2.713, 9.736], [-10.574, -3.844, 9.736], [-13.968, 2.035, 9.736], [-0.914, 4.748, 9.736], [-2.48, 1.13, 9.736], [0.0, 0.0, 9.736], [-3.394, 5.879, 9.736], [-4.961, 2.261, 9.736], [-5.874, 7.009, 9.736], [-4.504, -0.113, 8.216], [-5.418, 4.635, 8.216], [-6.984, 1.018, 8.216], [-7.898, 5.766, 8.216], [-9.464, 2.148, 8.216], [-11.031, -1.47, 8.216], [-8.551, -2.6, 8.216], [-11.945, 3.279, 8.216], [-13.511, -0.339, 8.216], [-15.078, -3.957, 8.216], [-12.597, -5.087, 8.216], [-15.992, 0.791, 8.216], [-2.937, 3.505, 8.216], [-3.851, 8.253, 8.216], [-2.48, 1.13, 7.0], [-3.394, 5.879, 7.0], [-4.961, 2.261, 7.0], [-5.874, 7.009, 7.0], [-7.441, 3.392, 7.0], [-9.008, -0.226, 7.0], [-6.527, -1.357, 7.0], [-9.921, 4.522, 7.0], [-11.488, 0.904, 7.0], [-13.054, -2.713, 7.0], [-10.574, -3.844, 7.0], [-13.968, 2.035, 7.0], [-15.535, -1.583, 7.0], [-14.621, -6.331, 7.0]]}, "structure_after_dft": {"cell_A": [[-1.828, 9.496, 0.0], [-14.621, -6.331, 0.0], [0.0, 0.0, 27.515]], "symbols": ["Sn", "S", "S", "Sn", "S", "S", "Sn", "S", "S", "Sn", "S", "S", "Sn", "S", "S", "Sn", "S", "S", "Sn", "S", "S", "Sn", "S", "S", "Sn", "S", "S", "Sn", "S", "S", "Sn", "S", "S", "Sn", "S", "S", "Sn", "S", "S", "Pt", "Pt", "Pt", "Pt", "Pt", "Pt", "Pt", "Pt", "Pt", "Pt", "Pt", "Pt", "Pt", "Pt", "Pt", "Pt", "Pt", "Pt", "Pt", "Pt", "Pt", "Pt", "Pt", "Pt", "Pt", "Pt", "Pt", "Pt", "Pt", "Pt", "Pt", "Pt", "Pt", "Pt", "Pt", "Pt", "Pt", "Pt", "Pt", "Pt", "Pt", "Pt", "Pt", "Pt", "Pt", "Pt", "Pt", "Pt", "Pt", "Pt", "Pt", "Pt", "Pt", "Pt", "Pt", "Pt", "Pt", "Pt", "Pt", "Pt", "Pt", "Pt", "Pt", "Pt", "Pt", "Pt", "Pt", "Pt", "Pt", "Pt", "Pt", "Pt", "Pt", "Pt", "Pt", "Pt", "Pt", "Pt", "Pt", "Pt", "Pt", "Pt", "Pt", "Pt", "Pt", "Pt", "Pt", "Pt", "Pt", "Pt", "Pt", "Pt", "Pt", "Pt", "Pt", "Pt", "Pt", "Pt"], "positions_A": [[-19.814, 0.91, 19.029], [-19.871, 3.079, 20.412], [-17.695, 1.774, 16.989], [-21.637, 4.07, 18.843], [-21.649, 6.176, 20.327], [-19.963, 5.155, 17.124], [-16.127, 0.913, 18.883], [-16.089, 2.998, 20.35], [-14.2, 1.933, 17.457], [-17.998, 4.048, 18.917], [-18.026, 6.168, 20.385], [-15.951, 5.129, 17.066], [-19.819, 7.247, 18.902], [-19.748, 9.376, 20.382], [-17.893, 8.226, 17.401], [-14.345, 4.1, 18.858], [-14.304, 6.136, 20.424], [-12.433, 5.173, 17.463], [-16.138, 7.216, 19.004], [-16.176, 9.34, 20.416], [-14.333, 8.235, 17.365], [-10.66, 4.101, 19.026], [-10.674, 6.246, 20.406], [-8.975, 5.09, 17.346], [-12.541, 7.275, 18.954], [-12.463, 9.343, 20.452], [-10.72, 8.359, 17.398], [-14.298, 10.404, 19.048], [-14.351, 12.556, 20.411], [-12.599, 11.405, 17.379], [-7.007, 4.082, 18.858], [-7.048, 6.179, 20.404], [-5.095, 5.278, 17.211], [-8.837, 7.254, 18.913], [-8.854, 9.402, 20.323], [-7.03, 8.204, 17.217], [-10.706, 10.444, 18.892], [-10.651, 12.518, 20.394], [-8.94, 11.53, 17.264], [-0.031, 0.061, 15.537], [-0.913, 4.802, 15.254], [-2.489, 1.163, 15.253], [-3.357, 6.133, 15.661], [-4.883, 2.312, 15.283], [-6.488, -1.354, 15.303], [-5.941, 6.872, 15.525], [-7.38, 3.246, 15.311], [-8.991, -0.332, 15.286], [-10.538, -3.908, 15.273], [-9.82, 4.492, 15.321], [-11.438, 0.88, 15.4], [-13.062, -2.805, 15.567], [-13.965, 2.014, 15.247], [-12.638, -5.098, 14.033], [-13.479, -0.362, 14.024], [-0.445, 2.401, 13.993], [-1.421, 7.165, 14.01], [-2.941, 3.62, 14.009], [-4.494, -0.169, 13.993], [-3.871, 8.267, 13.999], [-5.382, 4.705, 14.025], [-6.955, 0.982, 13.98], [-8.515, -2.635, 13.987], [-7.864, 5.722, 13.991], [-9.451, 2.098, 14.007], [-11.074, -1.532, 14.062], [-11.904, 3.252, 14.005], [-10.574, -3.844, 12.582], [-11.488, 0.904, 12.582], [-13.054, -2.713, 12.582], [-13.968, 2.035, 12.582], [-15.535, -1.583, 12.582], [-2.48, 1.13, 12.582], [0.0, 0.0, 12.582], [-3.394, 5.879, 12.582], [-4.961, 2.261, 12.582], [-6.527, -1.357, 12.582], [-5.874, 7.009, 12.582], [-7.441, 3.392, 12.582], [-9.008, -0.226, 12.582], [-9.921, 4.522, 12.582], [-8.551, -2.6, 11.159], [-9.464, 2.148, 11.159], [-11.031, -1.47, 11.159], [-11.945, 3.279, 11.159], [-13.511, -0.339, 11.159], [-15.078, -3.957, 11.159], [-12.597, -5.087, 11.159], [-15.992, 0.791, 11.159], [-2.937, 3.505, 11.159], [-4.504, -0.113, 11.159], [-3.851, 8.253, 11.159], [-5.418, 4.635, 11.159], [-6.984, 1.018, 11.159], [-7.898, 5.766, 11.159], [-6.527, -1.357, 9.78], [-7.441, 3.392, 9.78], [-9.008, -0.226, 9.78], [-9.921, 4.522, 9.78], [-11.488, 0.904, 9.78], [-13.054, -2.713, 9.78], [-10.574, -3.844, 9.78], [-13.968, 2.035, 9.78], [-0.914, 4.748, 9.78], [-2.48, 1.13, 9.78], [0.0, 0.0, 9.78], [-3.394, 5.879, 9.78], [-4.961, 2.261, 9.78], [-5.874, 7.009, 9.78], [-4.504, -0.113, 8.274], [-5.418, 4.635, 8.274], [-6.984, 1.018, 8.274], [-7.898, 5.766, 8.274], [-9.464, 2.148, 8.274], [-11.031, -1.47, 8.274], [-8.551, -2.6, 8.274], [-11.945, 3.279, 8.274], [-13.511, -0.339, 8.274], [-15.078, -3.957, 8.274], [-12.597, -5.087, 8.274], [-15.992, 0.791, 8.274], [-2.937, 3.505, 8.274], [-3.851, 8.253, 8.274], [-2.48, 1.13, 7.065], [-3.394, 5.879, 7.065], [-4.961, 2.261, 7.065], [-5.874, 7.009, 7.065], [-7.441, 3.392, 7.065], [-9.008, -0.226, 7.065], [-6.527, -1.357, 7.065], [-9.921, 4.522, 7.065], [-11.488, 0.904, 7.065], [-13.054, -2.713, 7.065], [-10.574, -3.844, 7.065], [-13.968, 2.035, 7.065], [-15.535, -1.583, 7.065], [-14.621, -6.331, 7.065]]}}], "notes_on_the_results": {"notes": ["in the slab's own method the sheet's conduction edge lies at +0.06 eV from the Fermi level, so with 0.1 eV of smearing electrons enter that band and hold the Fermi level there; the electron barrier uses HSE06's edge with its spin–orbit shift, which lies at +0.23 eV from that one", "a bond in the sheet has changed by over 10%, so the barriers only say where the free sheet's edges would lie"]}, "run_times": ["starting structure from the learned potential PET-MAD, 2 runs (123 to 137 atoms): 132 to 133 s each on 16 vCPUs (AMD EPYC).", "r²SCAN+rVV10 relaxation in our DFT code, 2 runs (123 to 137 atoms): 682 to 1,025 s each on 60 vCPUs (AMD EPYC, Intel Xeon).", "r²SCAN+rVV10 single point in our DFT code, 2 runs (123 to 137 atoms): 261 to 330 s each on 60 vCPUs (AMD EPYC, Intel Xeon).", "r²SCAN+rVV10 single points on the whole and its two parts in our DFT code, 2 runs (123 to 137 atoms): 389 to 581 s each on 60 vCPUs (AMD EPYC).", "single point in r²SCAN+rVV10, in our DFT code, 2 runs (84 to 98 atoms): 212 to 215 s each on 16 vCPUs (AMD EPYC)."]}